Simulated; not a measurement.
{"formula": "Cs2RbNpCl6", "space_group": "P2_1/c", "property": "Mössbauer parameters", "of": {"nucleus": "237Np"}, "method": {"name": "r²SCAN", "program": "dft", "known_error": "In our tests its isomer shifts missed 6 measured ones by 6 mm/s on average, of a range of 92."}, "notes": ["The parameters are for atoms at rest. They are calculated with harder PAW data than usual. Velocities are for the γ ray of 59.54 keV. They are calculated without the U, on the structure and in the magnetic order that r²SCAN+U gave. The coupling is eQVzz, for the ground level's tabulated quadrupole moment Q of +3886 mb (Stone, IAEA, INDC(NDS)-0833, 2021).", "The isomer shift is against NpAl₂, from the density at the nucleus by a straight line that is fitted to the measured shifts of 6 sites. So few sites, of which only one is in a metal, make the known error itself unsure. The one of Np(VI) was missed by 16 mm/s when it was left out of the fit. We haven't compared this nucleus's calculated couplings with measured ones.", "Spin–orbit coupling is left out, which can move the gradients at and beside Np. In our tests it moved some heavy elements' by next to nothing, and Bi's in Bi₂Se₃ by over half.", "The gradients are those of the magnetic state, whose order, uneven filling of the orbitals or slight distortion can give a site a gradient or an asymmetry that the structure's symmetry forbids.", "The remaining notes are on the crystal's structure and ground state.", "The ground state's moments on neptunium are the spins alone, without the orbital moments that spin–orbit coupling brings. The real moments on neptunium, and their order, may be quite different, or they may vanish.", "With spin–orbit coupling a gap in r²SCAN+U is usually too narrow, so it needn't be nearer the real one than the gap without.", "r²SCAN+U can choose the wrong magnetic order, or give one to a crystal that really has none."], "caution": "The crystal's structure or ground state is in some doubt; see the notes after the results.", "values": {"sites": {"Np": {"isomer_shift_mm_per_s": 30, "quadrupole_coupling_mm_per_s": null}}}, "structure": {"cell": {"a": 7.93, "b": 8.419, "c": 13.891, "beta": 124.56}, "sites": [["Cs", "4e", 0.2294, 0.0652, 0.7513], ["Rb", "2a", 0, 0, 0], ["Np", "2d", 0.5, 0, 0.5], ["Cl", "4e", 0.1727, 0.1831, 0.4524], ["Cl", "4e", 0.2739, 0.7248, 0.4493], ["Cl", "4e", 0.3651, 0.0353, 0.27]], "relaxed_in": "r²SCAN+U (U = 1 eV on Np)", "starting_structure": "a calculated one from the Alexandria database"}, "ground_state": {"method": "r²SCAN+U", "program": "dft", "energy_above_hull_meV_per_atom": 9, "magnetic_order": "ferromagnetic", "kind_of_order_is_decided_in_this_method": false}, "notes_on_the_results": {"notes": ["At Np the calculation gives a quadrupole coupling eQVzz of −18.39 mm/s, from Vzz = −9.40 at 49° to its shortest bond (to Cl) and η = 0.11, with Vzz in 10²¹ V/m².", "No quadrupole coupling is given as a value, since the f shell may be partly filled, and this calculation can't be relied on for which of its orbitals are filled.", "No hyperfine field is given, since at Np it usually comes mostly from the 5f electrons' orbital moment, which needs spin–orbit coupling.", "The remaining notes are on the crystal's structure and ground state.", "The magnetic order is undecided, since the lowest states are too close to rank with confidence. The spins lie 7.9 Å or more apart and hardly couple, so they would be paramagnetic at all but the lowest temperatures.", "The electrons with a U may settle in several states, and this is the lowest that a search found in this cell."]}, "run_times": {"this_property": ["r²SCAN single point, 2 runs (20 atoms, spin-polarised): 20 s (18 k-points) and 40 s (60 k-points) on 16 vCPUs (AMD EPYC).", "r²SCAN single point with electric field gradients (20 atoms, 60 k-points, spin-polarised, 800 eV cutoff): 3.1 min on 16 vCPUs (Intel Xeon).", "Together these used 66 vCPU-minutes."]}}